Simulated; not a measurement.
{"formula": "In2TeS2", "space_group": "I4_1md", "property": "shifts of the vibrations at Γ with pressure", "method": {"name": "harmonic modes at Γ, from force constants by displacements in r²SCAN+rVV10, in cells with 2% less and more volume, with the shape and atoms relaxed", "program": "The DFT code, with our own scripts for the modes and their slopes", "known_error": "In our tests on 14 insulators without moments, half of 62 measured slopes, all under 10 cm⁻¹ per GPa, were met within 0.4, and nine in ten within 1.1."}, "notes": ["A Grüneisen parameter is −d ln ν/d ln V, and a slope is that times the frequency over the bulk modulus, both at zero pressure and 0 K.", "Under 50 cm⁻¹ neither a Grüneisen parameter nor a slope counts as a value, since a small error in the forces can change them much.", "In our tests, two codes' Grüneisen parameters differed by up to 0.15 for lines above 170 cm⁻¹, and mostly by up to 0.4 for those from 90 to 150, and none under 90 was compared. For a line near 90 cm⁻¹ that pressure softens fast, they were −5.9 and −4.4.", "Polar modes are taken at their transverse frequencies.", "The values leave out spin–orbit coupling.", "The remaining notes are on the crystal's structure and ground state.", "The gap in r²SCAN+rVV10 is typically 20 to 30% too narrow, by our tests."], "values": {"highest_mode_slope_cm-1_per_GPa": 9.3, "highest_mode_gruneisen_parameter": 0.53, "least_gruneisen_parameter_of_modes_from_50_cm-1": 0.0, "modes": [{"frequency_cm-1": 30, "symmetry": "B2", "allowed_in": "Raman", "gruneisen_parameter": null, "slope_cm-1_per_GPa": null, "kinetic_energy_and_motion": "In 83%, S 17%"}, {"frequency_cm-1": 41, "symmetry": "E", "allowed_in": "Raman and infrared", "gruneisen_parameter": null, "slope_cm-1_per_GPa": null, "kinetic_energy_and_motion": "Te 75%, In 22%"}, {"frequency_cm-1": 43, "symmetry": "E", "allowed_in": "Raman and infrared", "gruneisen_parameter": null, "slope_cm-1_per_GPa": null, "kinetic_energy_and_motion": "In 57%, Te 35%"}, {"frequency_cm-1": 64, "symmetry": "B1", "allowed_in": "Raman", "gruneisen_parameter": 0.6, "slope_cm-1_per_GPa": 2.0, "kinetic_energy_and_motion": "Te 59%, In 37%"}, {"frequency_cm-1": 78, "symmetry": "A2", "allowed_in": "neither Raman nor infrared", "gruneisen_parameter": 0.0, "slope_cm-1_per_GPa": -0.1, "kinetic_energy_and_motion": "In 90%"}, {"frequency_cm-1": 84, "symmetry": "E", "allowed_in": "Raman and infrared", "gruneisen_parameter": 0.1, "slope_cm-1_per_GPa": 0.6, "kinetic_energy_and_motion": "In 72%, S 25%"}, {"frequency_cm-1": 99, "symmetry": "A1", "allowed_in": "Raman and infrared", "gruneisen_parameter": 0.2, "slope_cm-1_per_GPa": 1.1, "kinetic_energy_and_motion": "In 60%, Te 33%"}, {"frequency_cm-1": 150, "symmetry": "B1", "allowed_in": "Raman", "gruneisen_parameter": 0.1, "slope_cm-1_per_GPa": 0.7, "kinetic_energy_and_motion": "In 78%, S 18%"}, {"frequency_cm-1": 171, "symmetry": "E", "allowed_in": "Raman and infrared", "gruneisen_parameter": 0.12, "slope_cm-1_per_GPa": 1.0, "kinetic_energy_and_motion": "Te 56%, In 38%"}, {"frequency_cm-1": 177, "symmetry": "A1", "allowed_in": "Raman and infrared", "gruneisen_parameter": 0.35, "slope_cm-1_per_GPa": 3.0, "kinetic_energy_and_motion": "In 45%, Te 36%, S 19%"}, {"frequency_cm-1": 182, "symmetry": "B1", "allowed_in": "Raman", "gruneisen_parameter": 0.3, "slope_cm-1_per_GPa": 2.7, "kinetic_energy_and_motion": "In 56%, Te 37%"}, {"frequency_cm-1": 230, "symmetry": "B2", "allowed_in": "Raman", "gruneisen_parameter": 0.41, "slope_cm-1_per_GPa": 4.7, "kinetic_energy_and_motion": "S 83%, In 17%; stretches In–S"}, {"frequency_cm-1": 241, "symmetry": "E", "allowed_in": "Raman and infrared", "gruneisen_parameter": 0.31, "slope_cm-1_per_GPa": 3.7, "kinetic_energy_and_motion": "S 82%, In 18%; stretches In–S"}, {"frequency_cm-1": 256, "symmetry": "A2", "allowed_in": "neither Raman nor infrared", "gruneisen_parameter": 0.59, "slope_cm-1_per_GPa": 7.5, "kinetic_energy_and_motion": "S 90%; stretches In–S"}, {"frequency_cm-1": 277, "symmetry": "E", "allowed_in": "Raman and infrared", "gruneisen_parameter": 0.65, "slope_cm-1_per_GPa": 9.0, "kinetic_energy_and_motion": "S 73%, In 27%; stretches In–S"}, {"frequency_cm-1": 290, "symmetry": "B1", "allowed_in": "Raman", "gruneisen_parameter": 0.66, "slope_cm-1_per_GPa": 9.5, "kinetic_energy_and_motion": "S 80%, In 20%; stretches In–S"}, {"frequency_cm-1": 291, "symmetry": "A1", "allowed_in": "Raman and infrared", "gruneisen_parameter": 0.33, "slope_cm-1_per_GPa": 4.8, "kinetic_energy_and_motion": "S 82%, In 18%; stretches In–S"}, {"frequency_cm-1": 303, "symmetry": "A1", "allowed_in": "Raman and infrared", "gruneisen_parameter": 0.6, "slope_cm-1_per_GPa": 9.1, "kinetic_energy_and_motion": "S 77%, In 22%; stretches In–S"}, {"frequency_cm-1": 306, "symmetry": "E", "allowed_in": "Raman and infrared", "gruneisen_parameter": 0.68, "slope_cm-1_per_GPa": 10.3, "kinetic_energy_and_motion": "S 86%; stretches In–S"}, {"frequency_cm-1": 349, "symmetry": "B1", "allowed_in": "Raman", "gruneisen_parameter": 0.53, "slope_cm-1_per_GPa": 9.3, "kinetic_energy_and_motion": "S 91%; stretches In–S"}], "bulk_modulus_GPa": 20, "percent_change_of_axes_for_1_percent_of_volume": {"a": 0.33, "c": 0.35}}, "structure": {"cell": {"a": 7.53, "c": 10.926}, "sites": [["In", "8b", 0, 0.2286, 0], ["Te", "4a", 0, 0, 0.5843], ["S", "8b", 0, 0.2555, 0.2255]], "relaxed_in": "r²SCAN+rVV10", "starting_structure": "a calculated one, made by putting other elements into a structure from the Materials Project or the Crystallography Open Database and relaxing it with the learned potential PET-OMat"}, "ground_state": {"method": "r²SCAN+rVV10", "program": "dft", "energy_above_hull_meV_per_atom": 35, "magnetic_order": "none"}, "notes_on_the_results": {"notes": ["A separate calculation of its harmonic spectrum, by frozen waves, found no imaginary mode at its own wavevectors."]}, "run_times": {"this_property": ["r²SCAN+rVV10 relaxation in a fixed cell, 5 runs (10 atoms, 5×5×5 k-mesh): from 7 s (1 step) to 17 s (5 steps) on 16 vCPUs (AMD EPYC), summing to 61 s.", "r²SCAN+rVV10 finite-difference Γ-point phonons with their ground state, 3 runs (10 atoms, 75 k-points): 51 to 58 s each on 16 vCPUs (AMD EPYC), summing to 2.7 min.", "Together these used 59 vCPU-minutes."]}}